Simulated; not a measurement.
{"formula": "Rb2EuMgBi2", "space_group": "P-4m2", "property": "Bader charges", "method": {"name": "r²SCAN+rVV10, with Bader's analysis of the density", "program": "our DFT code", "known_error": "In our tests on over 100 crystals, our DFT code's and VASP's mean charges of an element differed by 0.01 e in the median, and by about 0.3 e at most, in perchlorates, where our DFT code's match a calculation with all the electrons."}, "notes": ["A Bader charge is not an oxidation state: in a salt it's usually smaller, and in an alloy it also counts how the atoms share the space.", "Our own script averages the atoms' charges, and gives any maximum of the density on a bond between two like atoms of a non-metal or metalloid to those atoms.", "The values leave out spin–orbit coupling.", "The remaining notes are on the crystal's structure and ground state.", "r²SCAN can make the volume of a compound of divalent Eu 5% too small.", "r²SCAN puts europium's filled 4f states too high, so the real gap may be much wider than r²SCAN's.", "With spin–orbit coupling a gap in r²SCAN+rVV10 is usually too narrow, so it needn't be nearer the real one than the gap without.", "r²SCAN+rVV10 can choose the wrong magnetic order, or give one to a crystal that really has none."], "values": {"mean_charges_e": {"Rb": 0.72, "Eu": 1.19, "Mg": 1.33, "Bi": -1.98}, "mean_basin_volumes_Å3": {"Rb": 33.9, "Eu": 24.3, "Mg": 11.8, "Bi": 67.2}}, "structure": {"cell": {"a": 5.234, "c": 8.719}, "sites": [["Rb", "2g", 0, 0.5, 0.3576], ["Eu", "1a", 0, 0, 0], ["Mg", "1b", 0.5, 0.5, 0], ["Bi", "2g", 0, 0.5, 0.7936]], "relaxed_in": "r²SCAN+rVV10", "starting_structure": "a calculated one from the Open Quantum Materials Database"}, "ground_state": {"method": "r²SCAN+rVV10", "program": "our DFT code", "energy_above_hull_meV_per_atom": 6, "magnetic_order": "antiferromagnetic"}, "run_times": {"this_property": ["Our DFT code, r²SCAN+rVV10 single point with Bader charges (12 atoms, 200 k-points, spin-polarised): 96 s on 16 vCPUs (Intel Xeon)."]}}